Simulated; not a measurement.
{"step": "Co(acac)3* → Co(acac)2* + acac*", "covered_by": "acac*, 2 in the cell, or 1.3 a nm²", "abbreviations": {"acac": "acetylacetonate, C5H7O2"}, "face": "CoSi(100)", "about": "Part of a network of reactions for the thermal atomic layer deposition of CoSi on itself. The slab was cut from the crystal at rev-vdW-DF2's lattice (a = 4.419 Å), and is 7.5 Å thick, with its lowest 50% of atoms held and Co and Si outermost. In rev-vdW-DF2 it had the lowest surface energy, by only 1 to 3%, of 29 endings of 6 low-index faces that aren't polar, each in its smallest cell, at chemical potentials midway between those of the film's equilibria with its two neighbouring solids. In rev-vdW-DF2's tests of this slab with Cl, CO and an adatom, a finer k-mesh than the energies' moved an energy of adsorption by up to 0.008 eV (0.5%), a wider cell (where the site was the same) by 0.005 eV (0.3%), and more held layers by 0.01 eV (0.7%), where the percentages are of those energies' mean size. The clean slab has no moment in rev-vdW-DF2, but r²SCAN+rVV10 has a magnetic state that is 20 meV an atom lower, which isn't used.", "method": "Plane-wave PAW DFT in our DFT code. rev-vdW-DF2 made the structures and vibrations, from starts that learned potentials proposed, and r²SCAN+rVV10, optB88-vdW and RPBE are single points on those structures. optB88-vdW is close kin to rev-vdW-DF2, so their agreement shows little. RPBE has no dispersion, so it binds large fragments too weakly, to the slab and to each other. A star marks what is adsorbed. Energies are electronic, with no zero-point energy unless they say so. PET-MAD ran with D3 dispersion. The slab is Co64Si64, with its lowest 64 atoms held, in a cell of 1.56 nm² by 30 Å, with a dipole correction. Its k-mesh is 2×2 shifted for structures and 2×2 shifted for energies, which are extrapolated from a Gaussian smearing of 0.2 eV. Each energy had a search for lower electronic states. rev-vdW-DF2's also tested for a magnet, and the other methods have spin only where it found one. In a bond or a structure the slab's atoms are marked (s) and the layer's (l), and z is from the slab's highest atom under the layer alone. Atoms count as bonded within 1.22 times the sum of their covalent radii plus 0.1 Å, and hollows of different stacking aren't told apart. Wavenumbers are with the slab held still, so by the reduced mass the stretch of a bond to one of its atoms is too low, by up to about half where that atom is much the lighter. The layer is held still too, so the stretch of a heavy atom's bond to one of its light atoms can be several times too low. The layer's copies are spectators, and whatever the equation names is added to them. Every structure has that same count, which stay whole on the slab but are arranged anew, and its energy is taken against the layer alone, as its own search arranged it, which needn't be the lowest way. What is added can squeeze the spectators into the rest of a small cell, which can cost more than on a wide face at this coverage. Only a metal atom that is added, bare or in a complex, may bond to spectators, and not if one of its ligands is their like. Any other bond to one counts as another species, and so as another step. Whether such a layer would form, or last at a process's temperature, isn't tested here. Each reactant and product is at its lowest found, in a cell of its own with the whole layer. But Co(acac)3* was sought by landing the free molecule, so a lower form may lie behind a barrier. A path may pass through such a form, and the values still count from the given one.", "the_layer_alone_in_rev-vdW-DF2": {"copies_by_their_bonds": {"C to 1 Co (×2); O to 1 Si (×2)": 2}}, "search": "The learned potential PET-MAD began 32 scans, tried tops in 32 further arrangements of the spectators, and refined the lowest. DFT tried 1 of its lowest paths, and a lower one may exist. Moves between sites, of the spectators too, are taken to be faster than the step.", "known_errors": ["Against 15 barriers of small molecules on Ru, Rh, Ir and NiAl, derived from measurements (three are those of functionals that match molecular beams, one of them RPBE), the mean absolute error was 0.41 eV (46% of the mean size) in rev-vdW-DF2, 0.50 (55%) in r²SCAN+rVV10, 0.35 (39%) in optB88-vdW and 0.16 (18%) in RPBE. On average rev-vdW-DF2 put the 7 from the gas 0.56 eV (77%) too low, the 5 splittings on the surface 0.29 eV (31%) too low and the 3 recombinations 0.28 eV (22%) too high. In rev-vdW-DF2, 29 differences between them of over 0.2 eV (0.87 on average) were 58% off, and 86% had the right sign. So rev-vdW-DF2 missed our pass mark (0.2 eV and 25%, with differences under 50% off and 85% right in sign). RPBE met it. Trends between faces are barely tested. No measured case had a halogen, a precursor or a large ligand, or was on Mo or a silicide.", "In all 26 whole reactions that were checked against tabulated enthalpies (of metal halides, carbonyls and RuO₄), all four methods put the way from the gaseous precursor to the film too far uphill, by a mean 1.6 to 1.9 eV a molecule (47% to 57% of the mean size). Their spread doesn't show this error, and how it's shared among the steps is unknown.", "That check is of clean faces. Among spectators only two values were checked, water's binding among O on Ru and CO's barrier to burning among O on Rh (with 0.44 of a layer, against the measured 0.5), and the mean absolute error was 0.18 eV (20% of the mean size) in rev-vdW-DF2, 0.33 (37%) in r²SCAN+rVV10, 0.18 (21%) in optB88-vdW and 0.27 (30%) in RPBE. These are too few for a pass.", "A lower arrangement may exist. A fragment that is no step's reactant has seldom had such a start.", "Of 161 random states and tops on covered faces, a search twice as long from another seed found one lower by over 0.1 eV for 29 (18%), by 1.12 eV at most, and only a higher one for 25. It found one for 1 of the 2 that had none.", "In 14 random cases with no spin in the narrower cells, VASP's r²SCAN+rVV10 gave the saddles' heights over their two ends within 0.008 eV of this program's on average (1.0% of their mean size), and 0.04 eV at worst."], "outcome": "On the lowest proposed path DFT couldn't converge this step's saddle, so the barrier is only an estimate, which may be too high or too low. The top is no stationary point: DFT relaxed it with its reacting coordinates held where PET-MAD's path was highest, and with springs on any other bond within the adsorbate that was about to part. Its distances from the slab were held too, as a first relaxation slid away from that point or was otherwise unsound. ", "in_rev-vdW-DF2": {"apart": {"Co(acac)3*": "no bond to the slab"}, "at_the_top": {"bonds_to_the_slab_Å": {"C8–Co(s)": [2.08], "C10–Co(s)": [2.04], "O15–Si(s)": [1.76], "O29–Co(s)": [1.99]}, "own_bonds_Å": {"C2–C6": 1.51, "Co1–O7": 2.04, "C6–O7": 1.26, "C6–C8": 1.45, "C8–C10": 1.44, "C10–C11": 1.51, "Co1–O15": 1.92, "C10–O15": 1.43, "C16–C20": 1.51, "C20–O21": 1.26, "C20–C22": 1.43, "C22–C24": 1.39, "C24–C25": 1.5, "Co1–O29": 1.97, "C24–O29": 1.34, "C30–C34": 1.5, "Co1–O35": 1.87, "C34–O35": 1.28, "C34–C36": 1.4, "C36–C38": 1.4, "C38–C39": 1.5, "Co1–O43": 1.88, "C38–O43": 1.28}, "bader_charge_e": -1.17, "bader_charges_e": {"Co1": 1.26, "C2": -0.0, "O7": -1.1, "C8": -0.13, "C10": 0.3, "C11": 0.01, "O15": -1.24, "C16": -0.02, "C20": 0.85, "O21": -1.12, "C22": -0.07, "C24": 0.59, "C25": 0.02, "O29": -1.1, "C30": 0.02, "C34": 0.74, "O35": -1.09, "C36": -0.05, "C39": 0.02, "O43": -1.1}, "work_function_eV": {"the_layer_alone": 4.11, "with_it": 3.45}, "moment_of_the_cell_μB": 1.08, "wavenumbers_cm-1": "126i 40 52 56 66 81 95 97 103 106 112 116 121 127 132 139 155 170 171 177 195 199 223 226 234 241 254 265 272 281 315 319 335 345 351 374 387 412 421 430 460 480 489 506 532 535 590 599 622 628 638 646 675 687 754 764 784 806 884 888 918 935 937 941 969 977 988 992 996 1002 1004 1005 1009 1013 1020 1070 1153 1171 1186 1218 1234 1277 1302 1319 1328 1334 1336 1344 1347 1353 1394 1395 1406 1408 1410 1412 1416 1420 1423 1424 1425 1428 1447 1473 1506 1529 1535 1556 2723 2919 2929 2943 2943 2947 2978 2982 2986 2999 3002 3003 3033 3035 3036 3043 3044 3047 3054 3111 3187", "to_the_nearest_spectators_Å": ["H23–H(l) 1.97", "H27–C(l) 2.68"]}}, "notes": ["On the clean face's lowest proposed path DFT found no saddle, as it only rises towards the products, so there is no top to compare.", "Co(acac)3* is bound differently on the clean face (C to 1 Co (×2); O to 1 Si; O to 1 Co), so the two faces' values are of unlike states.", "In RPBE the reactant lies above the free molecule at this structure, so barriers and rates from that state mean little there."], "doubts": ["The barrier to getting through the layer from the gas has no estimate here, and may be what limits this step.", "Some of these results are doubtful; see the notes after them."], "notes_on_the_results": {"doubts": ["The top has a moment, but r²SCAN+rVV10 would make the whole slab a magnet. So that method ran without spin, and its energy includes rev-vdW-DF2's change with spin, of -0.27 eV."]}, "run_times": ["a search for a fragment's layers with the learned potential PET-MAD (268 atoms): 9,609 s on 16 vCPUs (AMD EPYC).", "anneals by molecular dynamics, and relaxations with a learned potential, and not DFT (156 atoms): 141 s on one shared H100.", "relaxations with a learned potential, and not DFT (156 atoms): 2 s on one shared H100.", "rev-vdW-DF2 relaxation of a slab in our DFT code, 4 runs (156 atoms): 365 to 727 s each on 16 vCPUs (AMD EPYC).", "rev-vdW-DF2 single point on a slab in our DFT code, with a search for lower electronic states, 5 runs (156 to 199 atoms): 94 to 2,866 s each on 16 vCPUs (AMD EPYC, Intel Xeon).", "a search for a fragment's poses with the learned potential PET-MAD (171 atoms): 3,131 s on 16 vCPUs (AMD EPYC).", "a search for a step's saddles with the learned potential PET-MAD, 2 runs (171 to 199 atoms): 5,949 to 11,381 s each on 16 vCPUs (AMD EPYC).", "a search for a fragment's poses among spectators with the learned potential PET-MAD (199 atoms): 3,288 s on 16 vCPUs (Intel Xeon).", "rev-vdW-DF2 search for a saddle and its ends in our DFT code, with the learned potential PET-MAD choosing the steps (199 atoms): 26,617 s on 16 vCPUs (Intel Xeon).", "r²SCAN+rVV10 single point on a slab in our DFT code, with a search for lower electronic states, 2 runs (156 to 199 atoms): 343 to 488 s each on 16 vCPUs (AMD EPYC, Intel Xeon).", "optB88-vdW single point on a slab in our DFT code, with a search for lower electronic states, 2 runs (156 to 199 atoms): 85 to 2,963 s each on 16 vCPUs (AMD EPYC, Intel Xeon).", "RPBE single point on a slab in our DFT code, with a search for lower electronic states, 2 runs (156 to 199 atoms): 78 to 2,793 s each on 16 vCPUs (Intel Xeon).", "rev-vdW-DF2 relaxation of a held top in our DFT code, with the learned potential PET-MAD choosing the steps (199 atoms): 752 s on 16 vCPUs (Intel Xeon).", "rev-vdW-DF2 force constants of an adsorbate by finite differences in our DFT code, 8 runs (199 atoms): 2,792 to 7,283 s each on 16 vCPUs (Intel Xeon)."]}